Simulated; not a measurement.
{"formula": "RbCO", "space_group": "I4/mmm", "property": "electric field gradients and quadrupole couplings", "method": {"name": "r²SCAN", "program": "dft", "known_error": "In our tests on 74 crystals, 83 quadrupole couplings of various elements lay typically 10% from the measured ones, and within 25% four times in five, though small ones can be far off."}, "notes": ["The gradients are for atoms at rest. Vzz is the tensor's principal value of largest size. A coupling is the size of eQVzz/h, for the isotope's tabulated quadrupole moment Q (Stone, IAEA, INDC(NDS)-0833, 2021).", "The remaining notes are on the crystal's structure and ground state.", "The gap in r²SCAN is typically 20 to 30% too narrow, by our tests."], "values": {"sites": {"Rb": {"Vzz_1e21_V_per_m2": 2.34, "asymmetry": 0.0, "Vzz_axis": "along c (towards a neighbouring O)", "isotope": "87Rb", "quadrupole_coupling_size_MHz": 7.55, "highest_NQR_line_MHz": 3.78}, "C": {"Vzz_1e21_V_per_m2": 0.64, "asymmetry": 0.0}, "O": {"Vzz_1e21_V_per_m2": 16.3, "asymmetry": 0.0, "isotope": "17O", "quadrupole_coupling_size_MHz": 10.1, "highest_NQR_line_MHz": 3.03}}}, "structure": {"cell": {"a": 4.126, "c": 12.999}, "sites": [["Rb", "4e", 0, 0, 0.1388], ["C", "4e", 0, 0, 0.4526], ["O", "4e", 0, 0, 0.3529]], "relaxed_in": "r²SCAN", "starting_structure": "a calculated one from the Materials Cloud three-dimensional crystals database, as copied in the data set Massive Atomic Diversity"}, "ground_state": {"method": "r²SCAN", "program": "dft", "energy_above_hull_meV_per_atom": 353, "magnetic_order": "none"}, "run_times": {"this_property": ["r²SCAN single point with electric field gradients (6 atoms, 400 k-points): 4 s on 4 vCPUs (AMD EPYC)."]}}